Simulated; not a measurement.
{"formula": "AuTeCl", "space_group": "P2_1/c", "property": "relaxed structure and formation energy", "method": {"name": "r²SCAN+rVV10", "program": "dft", "known_error": "On layered crystals in our tests, it missed measured formation enthalpies by 0.08 eV per atom and volumes by 1.9% on average. Its competing phases and elements may have used any of our builds. Put on one zero, their energies agreed within 0.13 meV per atom in nine of ten, but about one magnetic run in fifty ended in another state."}, "notes": ["The values with spin–orbit coupling rest on a further run, with no atom moved. All the others leave it out.", "The hull is built from a list of measured and predicted phases of these elements, in the same method. Most of those were relaxed by a learned potential and then loosely by DFT, which in a few left the potential's cell as it was.", "In our tests the cohesive energies of 22 transition metals missed by 0.4 eV per atom on average, and a compound carries its elements' errors in proportion.", "The formation energy is relative to fcc Au, trigonal Te and Cl₂ molecules.", "Our list of phases has no other structure of this formula, so none was compared."], "caution": "Some of these results are doubtful; see the notes after them.", "structure": {"cell": {"a": 6.237, "b": 7.45, "c": 7.151, "beta": 104.02}, "sites": [["Au", "4e", 0.0264, 0.1344, 0.2606], ["Te", "4e", 0.2173, 0.6306, 0.9889], ["Cl", "4e", 0.3115, 0.1007, 0.0922]], "relaxed_in": "r²SCAN+rVV10", "before_relaxation": {"source": "a calculated one from the Alexandria database", "space_group": "P2_1/c", "cell": {"a": 6.643, "b": 7.706, "c": 7.304, "beta": 104.41}, "sites": [["Au", "4e", 0.037, 0.1316, 0.2653], ["Te", "4e", 0.1922, 0.639, 0.9864], ["Cl", "4e", 0.3047, 0.0793, 0.1024]]}}, "values": {"formation_energy_eV_per_atom": -0.392, "energy_above_hull_meV_per_atom": 0, "cohesive_energy_eV_per_atom": 2.94, "band_gap_eV": 1.08, "gap_is_direct": false, "least_direct_gap_eV": 1.21, "density_g_per_cm3": 7.42, "volume_Å3_per_atom": 26.87, "magnetic_order": "none", "formation_energy_with_spin_orbit_eV_per_atom": -0.391, "band_gap_with_spin_orbit_eV": 1.06, "least_direct_gap_with_spin_orbit_eV": 1.16, "dimensions_of_bonding": 2, "is_polar": false, "nearest_neighbours_Å": {"Au–Cl": 2.39, "Au–Te": 2.61}, "neighbours": {"Au": "2 Cl at 2.39 and 3.26 Å and 3 Te (1 at 2.61, 1 at 2.65 and 1 at 2.69 Å) [AuClTe₃ square, angles 80 to 98°; 1 more Cl at 3.36 Å]", "Te": "3 Au (1 at 2.61, 1 at 2.65 and 1 at 2.69 Å)", "Cl": "2 Au at 2.39 and 3.26 Å (88° apart)"}, "shortest_distances_of_other_pairs_Å": {"Au–Au": 3.74}, "lowest_mixture_of_other_formulas": [{"formula": "AuTe2Cl", "space_group": "Cmcm", "share_of_atoms": 0.571, "formation_energy_eV_per_atom": -0.348, "structure_is_from": "the Materials Project"}, {"formula": "TeCl4", "space_group": "C2/c", "share_of_atoms": 0.238, "formation_energy_eV_per_atom": -0.803, "structure_is_from": "the Materials Project"}, {"formula": "Au", "share_of_atoms": 0.191}], "energy_above_that_mixture_meV_per_atom": -2}, "notes_on_the_results": {"notes": ["DFT reaches this structure both by itself and after a learned potential has taken the relaxation's first steps. No distortion of lower symmetry was looked for, except any that an order of spins or orbitals brings, so the crystal may be unstable against one.", "Through its 3 Te and 2 Cl, Au shares edges with 3 Au, and corners with 2 Au (Au–Te–Au 89°).", "The strongest bonds, judged by their lengths, form layers, and the shortest contact between those is Cl–Cl at 3.32 Å.", "No moments survive from a start with parallel spins.", "The band gap is indirect, from the zone-boundary point k = (0.5, 0.5, 0) to a point near k = (0, 0.28, 0). The least direct gap lies at a point near k = (0, 0.27, 0). Here k is in the reciprocal axes of the conventional cell.", "In our tests on compounds of Rh, Ir, Pd, Pt or Au with oxygen or a halogen, so narrow a gap in r²SCAN+rVV10 was typically 45 to 65% narrower than HSE06's, which may itself be too wide."]}, "run_times": {"relaxation_and_ground_state": ["The learned potential PET-MAD, first guess at the structure, which DFT may not use (12 atoms): 14 s on 4 vCPUs (Intel Xeon).", "r²SCAN+rVV10 single point, 3 runs (12 atoms): from 12 s (24 k-points) to 30 s (36 k-points, spin-polarised) on 4 vCPUs (Intel Xeon), summing to 71 s.", "r²SCAN+rVV10 relaxation, 4 runs (12 atoms): from 8 s (3×3×3 k-mesh, 6 steps) to 16 s (120 k-points, 4 steps) on 16 vCPUs (Intel Xeon), summing to 48 s.", "r²SCAN+rVV10 single point with band energies (12 atoms, 36 k-points, bands at 77 k-points): 10 s on 16 vCPUs (Intel Xeon).", "r²SCAN+rVV10 single point with band energies, 2 runs (12 atoms, 36 k-points): 17 s (bands at 9 k-points) and 22 s (bands at 25 k-points) on 4 vCPUs (Intel Xeon).", "r²SCAN+rVV10+SOC single point with band energies (12 atoms, 24 k-points, bands at 14 k-points): 12 s on 16 vCPUs (Intel Xeon).", "Together these used 27 vCPU-minutes."]}}